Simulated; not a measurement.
{"formula": "SrBiNpO6", "space_group": "P-31c", "property": "electric field gradients and quadrupole couplings", "method": {"name": "r²SCAN", "program": "dft", "known_error": "In our tests on 74 crystals, 83 quadrupole couplings of various elements lay typically 10% from the measured ones, and within 25% four times in five, though small ones can be far off."}, "notes": ["The gradients are for atoms at rest. Vzz is the tensor's principal value of largest size. A coupling is the size of eQVzz/h, for the isotope's tabulated quadrupole moment Q (Stone, IAEA, INDC(NDS)-0833, 2021, and for Bi arXiv:2503.19488). The gradients are calculated with harder PAW data than usual, which can change the gradients at elements other than Bi by about a tenth.", "Spin–orbit coupling is left out, which can move the gradients at and beside Bi and Np. In our tests it moved some heavy elements' by next to nothing, and Bi's in Bi₂Se₃ by over half.", "The remaining notes are on the crystal's structure and ground state.", "Where empty 5f levels set the gap, that in r²SCAN can be far narrower than a hybrid functional's, and we haven't tested it against measurement.", "With spin–orbit coupling a gap in r²SCAN is usually too narrow, so it needn't be nearer the real one than the gap without."], "caution": "Some of these results are doubtful; see the notes after them.", "values": {"sites": {"Sr": {"Vzz_1e21_V_per_m2": 2.57, "asymmetry": 0.0, "isotope": "87Sr", "quadrupole_coupling_size_MHz": 19.0, "highest_NQR_line_MHz": 3.16}, "Bi": {"Vzz_1e21_V_per_m2": 2.46, "asymmetry": 0.0, "Vzz_axis": "along c", "isotope": "209Bi", "quadrupole_coupling_size_MHz": 25.1, "highest_NQR_line_MHz": 4.18}, "Np": {"Vzz_1e21_V_per_m2": 24.4, "asymmetry": 0.0}, "O": {"Vzz_1e21_V_per_m2": 3.33, "asymmetry": 0.83, "isotope": "17O", "quadrupole_coupling_size_MHz": 2.06, "highest_NQR_line_MHz": 0.561}}}, "structure": {"cell": {"a": 5.902, "c": 9.929}, "sites": [["Sr", "2b", 0, 0, 0], ["Bi", "2c", "1/3", "2/3", 0.25], ["Np", "2d", "2/3", "1/3", 0.25], ["O", "12i", 0.04, 0.383, 0.6402]], "relaxed_in": "r²SCAN", "starting_structure": "a calculated one from the Alexandria database"}, "ground_state": {"method": "r²SCAN", "program": "dft", "energy_above_hull_meV_per_atom": 114, "magnetic_order": "none"}, "notes_on_the_results": {"notes": ["By Löwdin's projections, Bi's p orbital along the axis of Vzz holds 0.50 electrons, and the two across it 0.49 each on average. These counts move charge from anions to cations, so they compare only between sites with like neighbours, and to about 0.03 electron. In our tests an imbalance of under 0.2 electron followed the gradient poorly.", "Where the asymmetry is near 1, Vzz's sign and axis say little."]}, "run_times": {"this_property": ["r²SCAN single point with electric field gradients (18 atoms, 196 k-points, 800 eV cutoff): 2.0 min on 4 vCPUs (Intel Xeon).", "r²SCAN single point (18 atoms, 196 k-points): 34 s on 4 vCPUs (Intel Xeon).", "Together these used 10 vCPU-minutes."]}}